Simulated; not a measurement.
{"formula": "TiPd6Sn", "space_group": "P4/mmm", "property": "electric field gradients and quadrupole couplings", "method": {"name": "r²SCAN", "program": "our DFT code", "known_error": "In our tests on 74 crystals, 83 quadrupole couplings of various elements lay typically 10% from the measured ones, and within 25% four times in five, though small ones can be far off."}, "notes": ["The gradients are for atoms at rest. Vzz is the tensor's principal value of largest size. A coupling is the size of eQVzz/h, for the isotope's tabulated quadrupole moment Q (Stone, IAEA, INDC(NDS)-0833, 2021). A site's number counts its element's sites in the structure's order.", "Spin–orbit coupling is left out, which can move the gradients at and beside Sn. In our tests it moved some heavy elements' by next to nothing, and Bi's in Bi₂Se₃ by over half."], "caution": "Some of these results are doubtful; see the notes after them.", "structure": {"cell": {"a": 3.952, "c": 7.877}, "sites": [["Ti", "1a", 0, 0, 0], ["Pd", "1c", 0.5, 0.5, 0], ["Pd", "1d", 0.5, 0.5, 0.5], ["Pd", "4i", 0, 0.5, 0.2394], ["Sn", "1b", 0, 0, 0.5]], "relaxed_in": "r²SCAN", "starting_structure": "a calculated one from the Alexandria database"}, "values": {"sites": {"Ti": {"Vzz_1e21_V_per_m2": 0.45, "asymmetry": 0.0, "Vzz_axis": "along c", "isotope": "49Ti", "quadrupole_coupling_size_MHz": 2.71, "highest_NQR_line_MHz": 0.58}, "Pd1": {"Vzz_1e21_V_per_m2": -8.42, "asymmetry": 0.0, "isotope": "105Pd", "quadrupole_coupling_size_MHz": 134, "highest_NQR_line_MHz": 40.3}, "Pd2": {"Vzz_1e21_V_per_m2": -8.46, "asymmetry": 0.0, "isotope": "105Pd", "quadrupole_coupling_size_MHz": 135, "highest_NQR_line_MHz": 40.5}, "Pd3": {"Vzz_1e21_V_per_m2": -9.1, "asymmetry": 0.12, "isotope": "105Pd", "quadrupole_coupling_size_MHz": 145, "highest_NQR_line_MHz": 43.5}, "Sn": {"Vzz_1e21_V_per_m2": 1.26, "asymmetry": 0.0}}}, "ground_state": {"method": "r²SCAN", "program": "our DFT code", "energy_above_hull_meV_per_atom": 0, "magnetic_order": "none"}, "notes_on_the_results": {"notes": ["The gradient at Pd1, Pd2 and Pd3 is what is left of large parts that cancel. In our repeats of gradients over 0.3 × 10²¹ V/m² that passed our other checks, our DFT code's and VASP's sizes differed by over a quarter at 3 of 36 sites of Pd and 12 of 55 of Pt.", "At Pd1, Pd2, Pd3 and Sn, a coarser mesh of k-points may change the gradient by up to a quarter, or by 0.04 × 10²¹ V/m² where it is small."]}, "run_times": {"this_property": ["Our DFT code, r²SCAN single point with electric field gradients (8 atoms, 3,150 k-points): 15 s on 16 vCPUs (AMD EPYC).", "Our DFT code, r²SCAN single point with electric field gradients (8 atoms, 1,536 k-points): 31 s on 4 vCPUs (AMD EPYC).", "Together these used 6.1 vCPU-minutes."]}}